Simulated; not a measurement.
{"material": "amorphous Mg₀.₈Ti₀.₂O₁.₀₃N₀.₁₁ on InP", "family": "amorphous insulators on silicon, germanium and other cubic channels", "design": {"channel": "InP", "host": "Mg", "guest": "Ti", "share": 0.2, "nitrogen": 0.1}, "what": "band alignment of amorphous Mg₀.₈Ti₀.₂O₁.₀₃N₀.₁₁ and InP(001), as the mean of 10 stacks", "method": "A stack is periodic, with two abrupt interfaces on InP(001), and has no native oxide, interlayer, hydrogen or fixed charge. Both of the channel's faces end in In. The insulator has just enough extra anions to take the electrons of the faces' cut bonds. The insulator was melted and quenched between the faces by the learned potential PET-MAD, with every mass set to 25 u, under restraints that keep the channel whole, its back bonds free of anions, the anions apart and the film unpolarised. Then r²SCAN relaxed it for up to about eight steps at one k-point, with the channel's inner planes held, and lined up the two sides by the potentials at their atoms. The insulator's edges are medians over 6 cells of the glass alone, which PET-MAD quenched and r²SCAN relaxed. They are from PBE0 with 1/ε∞ of exact exchange, in one snapshot of PET-MAD's zero-point and 300 K vibrations. The channel's edges are HSE06's at r²SCAN's lattice, with the valence edge raised as spin–orbit coupling raises r²SCAN's. The code is our DFT code, but for the channel's lattice and spin–orbit shift and the glass's ε∞, which are VASP's. The optical permittivity is from r²SCAN in VASP.", "check_against_measurements": {"summary": "This method failed its check, against internal photoemission from one group on 12 channels and photoemission from seven groups on silicon. Between channels, a change in the insulator's conduction edge over the channel's valence edge was 0.68 eV off (root mean square), where 0.5 was allowed and predicting no change gives 0.70. A change of insulator was 0.69 eV off for electrons, against 0.64, and 0.87 for holes, against 0.92. Without silica, both were about twice as far off as predicting no change. Against internal photoemission, the conduction edges of insulators other than silica lay 0.5 eV too low on silicon, on average, and 0.5 eV too high on germanium. Barriers for holes were 0.7 eV too high on average, and Al₂O₃'s and HfO₂'s on silicon 0.9 to 2.3 eV too high. Nine of the alloy channels weren't compared, SiGe among them. The channel's gap, which the barrier for electrons subtracts, is unchecked, as are the density, the permittivity and the bonds.", "properties": {}}, "caveats": ["The potential feels no long-range field, and it sets where the ions near the interface end up, and so the interface's dipole. Melting eight pairs again in r²SCAN moved their mean barriers by up to 0.7 eV, and the standard errors leave that out.", "A stack has a gap if r²SCAN gives it over 0.3 eV at its one k-point. The others are averaged in, and the mean is unsound if they are the majority.", "By our own rule, a cell is partly crystallised if its cations' strongest Bragg peak is over half a perfect crystal's. Glassy ones have 0.15 to 0.4 of it, and some lie between.", "The hybrid's gaps of these glasses can miss those of real films by about 2 eV either way. Silica's is 9.9 eV against a measured 8.9 (Afanas'ev and Stesmans, 2000)."], "percent_of_stacks_with_a_gap": 100.0, "channel_gap_ev": 1.329, "values": {"electron_barrier_ev": 2.229, "hole_barrier_ev": 1.75, "insulator_gap_ev": 5.308, "density_g_cm3": 3.097, "optical_permittivity": 3.437}, "standard_errors_of_sampling": {"electron_barrier_ev": 0.095, "hole_barrier_ev": 0.117, "insulator_gap_ev": 0.062, "density_g_cm3": 0.027, "optical_permittivity": 0.026}, "standard_deviation_between_stacks_ev": 0.265, "with_the_glass_edges_from": {"r2scan": {"electron_barrier_ev": 1.513, "hole_barrier_ev": 0.562}, "hse06": {"electron_barrier_ev": 1.932, "hole_barrier_ev": 1.242}, "dielectric_dependent_pbe0_at_rest": {"electron_barrier_ev": 2.361, "hole_barrier_ev": 1.896}}, "partly_crystallised_but_counted_with_the_rest": {"stacks": "0 of 10", "cells_of_the_glass": "0 of 6"}, "definitions": "The barrier for holes is the channel's valence edge less the insulator's, and that for electrons is the insulator's conduction edge less the channel's. By our own rule, the glass's valence edge passes over one filled level for every 20 anions, which in oxides usually puts it 0.2 to 0.7 eV under the highest, and with nitrogen can put it further. Its conduction edge passes over up to as many empty levels that are spread over fewer than ten atoms.", "run_times": ["r²SCAN and HSE06 on the channel's crystal in our DFT code (8 atoms): 28 s on 16 vCPUs (AMD EPYC).", "melt, quench and vibrations of the glass with PET-MAD, 6 runs (118 atoms): 1,181 to 2,520 s each on 4 vCPUs (AMD EPYC, Intel Xeon).", "r²SCAN relaxation of the glass in our DFT code, 6 runs (118 atoms): 210 to 645 s each on 16 vCPUs (AMD EPYC, Intel Xeon).", "levels of the glass in our DFT code, once with HSE06 and twice with dielectric-dependent PBE0, 6 runs (118 atoms): 359 to 879 s each on 16 vCPUs (AMD EPYC, Intel Xeon).", "melt and quench of the insulator on the channel with PET-MAD, 10 runs (271 atoms): 895 to 1,420 s each on 16 vCPUs (AMD EPYC, Intel Xeon).", "r²SCAN relaxation of the stack in our DFT code, 10 runs (271 atoms): 214 to 830 s each on 16 vCPUs (AMD EPYC, Intel Xeon)."]}